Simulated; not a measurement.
{"formula": "LiAgPuF6", "space_group": "P-31c", "property": "magnetic ordering temperature, exchange couplings and magnons", "method": {"name": "r²SCAN+U (U = 1 eV on Pu) fit to collinear orders' energies, with a classical Monte Carlo", "program": "The DFT code and UppASD 6.0.2", "known_error": "Our tests had too few crystals with such spins to give its error."}, "notes": ["These values belong to the calculated collinear order, which may well not be the real one, and another order would have others.", "The couplings are from the energies of collinear orders, with the relaxed crystal held. 10 runs were made, in cells of up to 36 atoms. The k-meshes have 16 to 48 points. The order's distortion, which is averaged out of the structure, is left out of these runs too. It lowers the calculated order, so the model can understate that order's stability and its ordering temperature.", "The remaining notes are on the crystal's structure and ground state.", "An order of f orbitals can distort a crystal far more here than it really does.", "r²SCAN+U can choose the wrong magnetic order, or give one to a crystal that really has none."], "caution": "Some of these results are doubtful; see the notes after them.", "structure": {"cell": {"a": 5.604, "c": 9.848}, "sites": [["Li", "2c", "1/3", "2/3", 0.25], ["Ag", "2b", 0, 0, 0], ["Pu", "2d", "2/3", "1/3", 0.25], ["F", "12i", 0.0175, 0.3709, 0.1384]], "relaxed_in": "r²SCAN+U (U = 1 eV on Pu)", "starting_structure": "a calculated one from the Alexandria database"}, "values": {"curie_temperature_K": null}, "ground_state": {"method": "r²SCAN+U", "program": "dft", "energy_above_hull_meV_per_atom": 88, "magnetic_order": "ferromagnetic", "kind_of_order_is_decided_in_this_method": false}, "notes_on_the_results": {"notes": ["Because of the f moments of Pu, none of the figures below is given as a value.", "They are fitted to E = −Σ J e·e over pairs of unit vectors, so a positive J favours parallel spins. There are 3 couplings, out to 8.1 Å, which take in those of longer bonds. The fit misses the energies by 0.00 meV per spin, where those energies span 0.07 meV per spin. The spins are Pu 4.0 μB, by the orders' net moments. Spin–orbit coupling is left out, and the functional describes the f moments of Pu badly, so what follows may be far from the truth.", "No coupling reaches 0.01 meV, so its spins are as good as free, and there are no values.", "The remaining notes are on the crystal's structure and ground state.", "The ground state's moments on plutonium are the spins alone, without the orbital moments that spin–orbit coupling brings. The real moments on plutonium, and their order, may be quite different, or they may vanish.", "The magnetic order is undecided, since the lowest states are too close to rank with confidence.", "An order of the f orbitals strains the crystal by up to 1.7% and shifts atoms by up to 0.06 Å, which is averaged out in the structure that is given."]}, "run_times": {"this_property": ["r²SCAN+U single point, 2 runs (18 atoms, 48 k-points, spin-polarised): 38 to 52 s each on 4 vCPUs (AMD EPYC).", "r²SCAN+U single point, 8 runs (36 atoms, spin-polarised): from 24 s (16 k-points) to 36 s (32 k-points) on 16 vCPUs (AMD EPYC), summing to 4.0 min.", "Together these used 70 vCPU-minutes."]}}